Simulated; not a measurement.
{"formula": "Zr6In5Sn", "space_group": "Immm", "property": "Mössbauer parameters", "of": {"nucleus": "119Sn"}, "method": {"name": "r²SCAN", "program": "dft", "known_error": "In our tests its isomer shifts missed 27 measured ones by 0.12 mm/s on average, and its splittings were typically a quarter off, and too large for tin(II)."}, "notes": ["The parameters are for atoms at rest. Velocities are for the γ ray of 23.87 keV. The splitting has the sign of eQVzz, for the excited level's tabulated quadrupole moment Q of −132 mb (Stone, IAEA, INDC(NDS)-0833, 2021).", "The isomer shift is against CaSnO₃ or SnO₂, from the density at the nucleus by a straight line that is fitted to the measured shifts of 27 sites. How well it ranks similar crystals hasn't been tested.", "Spin–orbit coupling is left out, which can move the gradients at and beside In and Sn. In our tests it moved some heavy elements' by next to nothing, and Bi's in Bi₂Se₃ by over half."], "structure": {"cell": {"a": 4.457, "b": 8.848, "c": 13.383}, "sites": [["Zr", "4g", 0, 0.2574, 0], ["Zr", "8l", 0, 0.2464, 0.3337], ["In", "2b", 0, 0.5, 0.5], ["In", "4i", 0, 0, 0.163], ["In", "4j", 0.5, 0, 0.3266], ["Sn", "2c", 0.5, 0.5, 0]], "relaxed_in": "r²SCAN", "starting_structure": "a calculated one from the Alexandria database"}, "values": {"sites": {"Sn": {"isomer_shift_mm_per_s": 1.71, "quadrupole_splitting_mm_per_s": 1.38, "Vzz_1e21_V_per_m2": -16.6, "asymmetry": 0.1, "Vzz_axis": "along b"}}}, "ground_state": {"method": "r²SCAN", "program": "dft", "energy_above_hull_meV_per_atom": 32, "magnetic_order": "none"}, "notes_on_the_results": {"notes": ["By Löwdin's projections, Sn's valence shell holds 1.28 s and 2.91 p electrons, of which the p orbital along the axis of Vzz holds 1.11 electrons, and the two across it 0.90 each on average. These counts move charge from anions to cations, so they compare only between sites with like neighbours, and to about 0.03 electron. In our tests such counts followed large changes of a gradient, but not always those of about 10%. In a few test crystals an s electron was worth about +3.6 mm/s of shift, and a p electron −0.4."]}, "run_times": {"this_property": ["r²SCAN single point with electric field gradients (12 atoms, 768 k-points): 17 s on 16 vCPUs (AMD EPYC).", "r²SCAN single point with electric field gradients (12 atoms, 324 k-points): 27 s on 4 vCPUs (AMD EPYC).", "r²SCAN single point (12 atoms, 324 k-points): 40 s on 4 vCPUs (AMD EPYC).", "Together these used 9.0 vCPU-minutes."]}}